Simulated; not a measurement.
{"formula": "K2SrBe2F8", "space_group": "R-3m", "property": "phonon spectrum", "method": {"name": "harmonic phonons by finite displacements in r²SCAN", "program": "Our DFT code for the forces and phonopy 4.13 for the interpolation, with our own scripts for the force constants and sums", "known_error": "In our tests of r²SCAN, 11 of 136 crystals with a measured structure had an imaginary mode, and in 7 crystals whose lowest mode was at 20i to 73i cm⁻¹, VASP's lay within 9 cm⁻¹ of it."}, "notes": ["The force constants are from frozen waves at 4 distinct wavevectors, on a superlattice that is at least 10 Å across.", "The LO–TO splitting is from Born charges and ε∞ found by perturbation theory in our DFT code with r²SCAN.", "The optical frequencies at Γ are without the shift of the longitudinal modes.", "The zone's boundary is listed only where a wave doubles the cell.", "The dispersion's lines are in the reciprocal axes of the conventional cell, and run from Γ up to the wave that doubles the primitive cell. A point with * is interpolated, which is least sure for the lowest branches, and can make a real mode imaginary. At ζ = 0 the longitudinal modes have their shift for that direction.", "A negative frequency is an imaginary one.", "Wavevectors q are in the reciprocal axes of the conventional cell.", "The remaining notes are on the crystal's structure and ground state.", "The gap of a halide in r²SCAN is typically 25 to 35% too narrow, by our tests."], "caution": "Some of these results are doubtful; see the notes after them.", "structure": {"cell": {"a": 5.368, "c": 20.433}, "sites": [["K", "6c", 0, 0, 0.2016], ["Sr", "3a", 0, 0, 0], ["Be", "6c", 0, 0, 0.4024], ["F", "6c", 0, 0, 0.327], ["F", "18h", 0.1576, 0.8424, 0.573]], "relaxed_in": "r²SCAN", "starting_structure": "a calculated one from the Materials Project"}, "values": {"has_imaginary_modes": true, "most_imaginary_frequency_cm-1": -70, "most_imaginary_at": "q = (0, 0, 3/2)", "highest_frequency_cm-1": 907, "optical_frequencies_at_gamma_cm-1": [-65, -65, 108, 108, 114, 118, 127, 127, 134, 134, 146, 164, 164, 180, 180, 192, 196, 197, 272, 272, 283, 283, 378, 378, 390, 390, 396, 426, 576, 576, 816, 816, 820, 820, 825, 856], "highest_longitudinal_frequency_at_gamma_cm-1": 907, "frequencies_at_zone_boundary_cm-1": {"q = (0, 0, 3/2)": [-70, -70, 56, 56, 84, 84, 99, 114, 116, 116, 118, 148, 148, 162, 164, 166, 166, 178, 178, 206, 247, 274, 274, 282, 282, 378, 378, 390, 390, 416, 425, 576, 576, 814, 814, 822, 822, 852, 905], "q = (1/2, 0, 1/2)": [-56, 31, 41, 90, 100, 102, 107, 115, 126, 132, 133, 145, 153, 158, 172, 180, 183, 184, 192, 209, 215, 264, 270, 275, 310, 369, 385, 391, 397, 400, 410, 566, 568, 817, 817, 821, 821, 860, 901], "q = (0, 1/2, 1)": [-53, 41, 43, 84, 100, 102, 108, 127, 132, 135, 136, 144, 147, 161, 166, 180, 181, 184, 191, 207, 209, 264, 275, 290, 301, 369, 386, 386, 396, 399, 411, 566, 567, 814, 817, 824, 839, 866, 882]}, "dispersion_cm-1": {"(ζ, 0, 0)": {"ζ = 0": [-65, 0, 0, 0, 27, 108, 108, 114, 118, 127, 134, 134, 137, 146, 164, 164, 180, 192, 196, 197, 248, 272, 272, 283, 284, 378, 380, 390, 390, 396, 426, 576, 576, 816, 816, 820, 825, 856, 907], "ζ = 3/4*": [-64, 41, 46, 54, 84, 98, 109, 115, 128, 131, 137, 138, 147, 148, 171, 176, 180, 180, 186, 192, 229, 270, 278, 279, 295, 374, 388, 388, 393, 402, 414, 571, 572, 816, 821, 821, 823, 861, 895], "ζ = 1*": [-69, -69, 44, 44, 81, 95, 95, 114, 116, 116, 118, 146, 146, 157, 165, 165, 174, 178, 178, 202, 253, 273, 273, 282, 282, 378, 378, 390, 390, 413, 426, 576, 576, 814, 814, 822, 822, 853, 904], "ζ = 3/2": [-53, 41, 43, 84, 100, 102, 108, 127, 132, 135, 136, 144, 147, 161, 166, 180, 181, 184, 191, 207, 209, 264, 275, 290, 301, 369, 386, 386, 396, 399, 411, 566, 567, 814, 817, 824, 839, 866, 882]}, "(ζ, ζ, 0)": {"ζ = 0": [-65, 0, 0, 0, 27, 108, 108, 114, 118, 127, 134, 134, 137, 146, 164, 164, 180, 192, 196, 197, 248, 272, 272, 283, 284, 378, 380, 390, 390, 396, 426, 576, 576, 816, 816, 820, 825, 856, 907], "ζ = 1/3*": [-42, -41, 63, 99, 100, 112, 115, 120, 126, 131, 141, 145, 162, 163, 174, 177, 178, 183, 190, 198, 198, 267, 276, 284, 305, 381, 385, 385, 390, 398, 409, 564, 566, 810, 820, 836, 850, 856, 871], "ζ = 1/2": [-53, 41, 43, 84, 100, 102, 108, 127, 132, 135, 136, 144, 147, 161, 166, 180, 181, 184, 191, 207, 209, 264, 275, 290, 301, 369, 386, 386, 396, 399, 411, 566, 567, 814, 817, 824, 839, 866, 882]}, "(0, 0, ζ)": {"ζ = 0": [-65, -65, 0, 0, 0, 108, 108, 114, 118, 127, 127, 134, 134, 146, 164, 164, 180, 180, 193, 196, 267, 272, 272, 283, 283, 378, 378, 390, 390, 408, 426, 576, 576, 816, 816, 820, 820, 856, 903], "ζ = 3/4*": [-68, -68, 33, 33, 63, 102, 102, 114, 117, 117, 118, 144, 144, 154, 165, 165, 179, 179, 182, 199, 258, 273, 273, 282, 282, 378, 378, 390, 390, 411, 426, 576, 576, 815, 815, 821, 821, 854, 904], "ζ = 3/2": [-70, -70, 56, 56, 84, 84, 99, 114, 116, 116, 118, 148, 148, 162, 164, 166, 166, 178, 178, 206, 247, 274, 274, 282, 282, 378, 378, 390, 390, 416, 425, 576, 576, 814, 814, 822, 822, 852, 905]}}, "density_of_states": {"bin_width_cm-1": 50, "percent_of_modes": [3, 7, 19, 17, 4, 9, 1, 12, 3, 0, 0, 5, 0, 0, 0, 0, 10, 4, 0], "percent_imaginary": 3.2}, "mean_frequency_cm-1": null, "zero_point_energy_meV_per_atom": null, "vibrational_entropy_J_per_K_mol_atoms": null, "isochoric_heat_capacity_J_per_K_mol_atoms": null}, "ground_state": {"method": "r²SCAN", "program": "our DFT code", "energy_above_hull_meV_per_atom": 0, "magnetic_order": "none"}, "notes_on_the_results": {"notes": ["There are imaginary modes at 4 of the 4 wavevectors that were calculated. The lowest calculated mode is 70i cm⁻¹ at q = (0, 0, 3/2). It has 62% of its kinetic energy on F and 37% on Sr, and moves the atoms mostly perpendicular to c. F moves furthest. So the crystal would distort at 0 K, unless zero-point motion prevents it. Heat can make such a structure stable, which harmonic phonons can't show.", "The sums over the modes don't count as values, since they need every mode to be real. With every imaginary mode, which is 3.2% of all, taken as a real one of the same size, the sums over the zone give a mean frequency of 319 cm⁻¹, a zero-point energy of 59.3 meV per atom, and at 298 K an entropy of 25.7 and a heat capacity of 19.8 J/(K·mol of atoms). The lowest gap in the spectrum runs from 310 to 369 cm⁻¹."]}, "run_times": {"this_property": ["Our DFT code, r²SCAN single point, 13 runs (13 atoms, 128 k-points): 9 to 24 s each on 4 vCPUs (AMD EPYC), summing to 4.0 min.", "Our DFT code, r²SCAN single point, 32 runs (26 atoms, 64 k-points): 12 to 18 s each on 16 vCPUs (AMD EPYC), summing to 8.1 min.", "Our DFT code, r²SCAN DFPT permittivity and Born charges with their ground state (13 atoms, 108 k-points, further k-points of its own for the field's response): 9 s on 16 vCPUs (AMD EPYC).", "phonopy, phonon spectrum and thermal properties from given force constants (13 atoms): 8 s on 4 vCPUs (Intel Xeon).", "phonopy, phonon density of states from given force constants (13 atoms): 4 s on 4 vCPUs (Intel Xeon).", "phonopy, phonon dispersion from given force constants (13 atoms): 2 s on 4 vCPUs (Intel Xeon).", "Together these used 2.5 vCPU-hours."]}}